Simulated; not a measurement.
{"formula": "MnS6F2", "space_group": "C2/m", "property": "lattice thermal conductivity", "of": {"temperature_K": 300}, "method": {"name": "the phonons' Boltzmann equation by relaxation times, with three-phonon and isotope scattering but none by spins, and wave-like tunnelling between branches, on forces from r²SCAN+rVV10", "program": "The DFT code and phono3py 4.13, with our own scripts for the force constants", "known_error": "In our tests near 300 K, some in PBEsol, crystals that were too anharmonic for this method or had imaginary modes came out at 0.3 to 4 times the measured value."}, "notes": ["The crystal is taken as perfectly ordered, and any mixing of its elements on one kind of site, as in a solid solution, would usually lower the conductivity, and greatly if their masses differ widely.", "The forces are those of the antiferromagnetic state that was calculated, at 0 K. Heat that the spins carry is left out, and so is their scattering of phonons. That scattering would lower the lattice's part, above all where the spins are disordered. In our test at 300 K, MnF₂, MnO and MnTe, and NiO and Fe₂O₃ with a U, came out at 0.7 to 1.4 times their measured conductivities, but Cr₂O₃ at 3.4 times.", "An element's sites are numbered in the order in which the structure lists them.", "Wavevectors q are in the reciprocal axes of the conventional cell.", "The remaining notes are on the crystal's structure and ground state.", "Without a U, the gap in r²SCAN+rVV10 of a compound with moments on an open d shell can be several times too narrow.", "r²SCAN+rVV10 can choose the wrong magnetic order, or give one to a crystal that really has none."], "caution": "Some of these results are doubtful; see the notes after them.", "values": {"conductivity_W_per_m_K": null}, "structure": {"cell": {"a": 8.962, "b": 10.478, "c": 3.545, "beta": 89.74}, "sites": [["Mn", "2a", 0, 0, 0], ["S", "4i", 0.2938, 0, 0.8662], ["S", "8j", 0.1039, 0.3435, 0.8789], ["F", "4h", 0, 0.1163, 0.5]], "relaxed_in": "r²SCAN+rVV10", "starting_structure": "a calculated one from the Alexandria database"}, "ground_state": {"method": "r²SCAN+rVV10", "program": "dft", "energy_above_hull_meV_per_atom": 194, "magnetic_order": "antiferromagnetic"}, "notes_on_the_results": {"notes": ["The conductivity isn't settled, since the fitted force constants give imaginary phonons, among them a long sound wave of 14i cm⁻¹ at q = (1/5, 0, 0) (in the Brillouin zone of C2/m), moving the atoms mostly along b, with 70% of its kinetic energy on S (46% on S2 and 23% on S1), 19% on F and 11% on Mn, so the crystal may be unstable at 0 K in this method, though the error from the fit or the k-points can be as large in a soft mode.", "With the imaginary modes simply left out, phono3py gives 1.4 W/(m K) at 300 K, as a mean over directions, with principal values from 0.80 to 2.4. That is by relaxation times and tunnelling, and without four-phonon scattering. It may be far off, and counts as no value. In our test in DFT, five real crystals with modes of up to 110i cm⁻¹ came out at 0.3 to 1.9 times their measured conductivities.", "Its harmonic spectrum, by frozen waves, leaves it unsettled whether any mode is imaginary. The lowest came out at 3i cm⁻¹ at q = (1/4, 0, −1/8)."]}, "run_times": {"this_property": ["Drawing of randomly displaced supercells: 3 s on 4 vCPUs (AMD EPYC).", "r²SCAN+rVV10 single point, 82 runs (spin-polarised): from 10 s (54 atoms, 6 k-points) to 61 s (90 atoms, 12 k-points) on 16 vCPUs, summing to 39 min.", "PBEsol+U single point (18 atoms, 32 k-points, spin-polarised): 8 s on 4 vCPUs (AMD EPYC).", "PBEsol+U relaxation, 2 runs (18 atoms, spin-polarised): 11 s (32 k-points, 11 steps) and 12 s (144 k-points, 2 steps) on 16 vCPUs (AMD EPYC).", "PBEsol+U single point with band energies, 3 runs (18 atoms, 144 k-points, spin-polarised): from 8 s (bands at 10 k-points) to 21 s (bands at 77 k-points) on 16 vCPUs (AMD EPYC), summing to 43 s.", "PBEsol+U DFPT permittivity and Born charges with their ground state (18 atoms, 45 k-points, further k-points of its own for the field's response, spin-polarised): 22 s on 16 vCPUs (AMD EPYC).", "phono3py, harmonic phonons, after a fit of force constants to given forces (9 atoms, 1,050 q-points): 46 s on 16 vCPUs (Intel Xeon).", "phono3py, phonon Boltzmann transport by relaxation times with three-phonon scattering, after a fit of force constants to given forces (9 atoms, 1,050 q-points): 2.8 min on 16 vCPUs (Intel Xeon).", "Together these used 12 vCPU-hours."]}}